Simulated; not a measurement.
{"formula": "AgGaCl5", "space_group": "C2/c", "property": "relaxed structure and formation energy", "method": {"name": "r²SCAN+rVV10", "program": "dft"}, "notes": ["A learned potential took the relaxation's first steps, and DFT finished it. No distortion of lower symmetry was looked for, except any that an order of spins or orbitals brings, so the crystal may be unstable against one.", "The hull is built from a list of measured and predicted phases of these elements, in the same method. Most of those were relaxed by a learned potential and then loosely by DFT, which in a few left the potential's cell as it was.", "In our tests the cohesive energies of 22 transition metals missed by 0.4 eV per atom on average, and a compound carries its elements' errors in proportion.", "A label such as Cl1 counts that element's sites, in the structure's order.", "The formation energy is relative to fcc Ag, α-Ga and Cl₂ molecules.", "Our list of phases has no other structure of this formula, so none was compared.", "Its gap is called direct or indirect in the zone of the magnetic cell, which is twice as large as the crystal's primitive cell and folds its bands.", "r²SCAN+rVV10 can choose the wrong magnetic order, or give one to a crystal that really has none."], "caution": "Some of these results are doubtful; see the notes after them.", "structure": {"cell": {"a": 9.111, "b": 10.122, "c": 8.675, "beta": 111.23}, "sites": [["Ag", "4a", 0, 0, 0], ["Ga", "4e", 0, 0.3286, 0.25], ["Cl", "4e", 0, 0.8942, 0.25], ["Cl", "8f", 0.1415, 0.2025, 0.1466], ["Cl", "8f", 0.1669, 0.4391, 0.4493]], "relaxed_in": "r²SCAN+rVV10", "before_relaxation": {"source": "a calculated one from the Alexandria database", "space_group": "C2/c", "cell": {"a": 9.702, "b": 10.666, "c": 8.91, "beta": 111.19}, "sites": [["Ag", "4a", 0, 0, 0], ["Ga", "4e", 0, 0.3183, 0.25], ["Cl", "4e", 0, 0.9053, 0.25], ["Cl", "8f", 0.1281, 0.1958, 0.1388], ["Cl", "8f", 0.164, 0.4254, 0.4366]]}}, "values": {"formation_energy_eV_per_atom": -1.026, "energy_above_hull_meV_per_atom": 13, "cohesive_energy_eV_per_atom": 2.85, "band_gap_eV": 0.5, "gap_is_direct": true, "least_direct_gap_eV": 0.5, "density_g_per_cm3": 3.16, "volume_Å3_per_atom": 26.63, "magnetic_order": "antiferromagnetic", "kind_of_order_is_decided_in_this_method": true, "net_moment_μB_per_formula_unit": 0.0, "dimensions_of_bonding": 3, "is_polar": false, "nearest_neighbours_Å": {"Ga–Cl": 2.16, "Ag–Cl": 2.42}, "neighbours": {"Ag": "6 Cl (2 at 2.42, 2 at 2.51 and 2 at 2.97 Å) [AgCl₆ octahedron, uneven bonds, angles 78 to 102°]", "Ga": "4 Cl (2 at 2.16 and 2 at 2.22 Å) [GaCl₄ tetrahedron, angles 106 to 117°]", "Cl1": "2 Ag at 2.42 Å (127° apart)", "Cl2": "1 Ga at 2.22 Å and 1 Ag at 2.51 Å (Ga–Cl–Ag 114°)", "Cl3": "1 Ga at 2.16 Å and 1 Ag at 2.97 Å (Ga–Cl–Ag 128°)"}, "shortest_distances_of_other_pairs_Å": {"Ag–Ga": 3.97}, "lowest_mixture_of_other_formulas": [{"formula": "AgGa2Cl8", "space_group": "P2_1/c", "share_of_atoms": 0.524, "formation_energy_eV_per_atom": -1.161, "structure_is_by_analogy": true}, {"formula": "Ag2GaCl6", "space_group": "C2/c", "share_of_atoms": 0.429, "formation_energy_eV_per_atom": -0.981, "structure_is_from": "Alexandria"}, {"formula": "Cl2", "space_group": "Cmce", "share_of_atoms": 0.048, "formation_energy_eV_per_atom": -0.207, "structure_is_from": "the Materials Project"}], "energy_above_that_mixture_meV_per_atom": 13}, "notes_on_the_results": {"notes": ["Through its 6 Cl, Ag shares corners with 2 Ag (Ag–Cl–Ag 127°) and 4 Ga. Through its 4 Cl, Ga shares corners with 4 Ag.", "The relaxed crystal is itself among the listed phases, one from Alexandria.", "In r²SCAN+rVV10, a gap as narrow as this crystal's is often half the real one, or less."], "on_the_method": {"known_error": "On compounds with a large volume per atom in our tests, it missed measured formation enthalpies by 0.06 eV per atom and volumes by 1.7% on average. Its competing phases and elements may have used any of our builds. Put on one zero, their energies agreed within 0.13 meV per atom in nine of ten, but about one magnetic run in fifty ended in another state."}}, "run_times": {"relaxation_and_ground_state": ["The learned potential PET-MAD, first guess at the structure, which DFT may not use (14 atoms): 12 s on 4 vCPUs (AMD EPYC).", "r²SCAN+rVV10 single point, 4 runs (14 atoms): from 9 s (63 k-points, light settings) to 38 s (30 k-points, spin-polarised) on 4 vCPUs, summing to 67 s.", "r²SCAN+rVV10 single point, 6 runs (spin-polarised, light settings): from 7 s (14 atoms, 63 k-points) to 18 s (28 atoms, 32 k-points) on 16 vCPUs (AMD EPYC), summing to 79 s.", "r²SCAN+rVV10 relaxation, 9 runs: from 16 s (14 atoms, 256 k-points, 2 steps) to 60 s (28 atoms, 30 k-points, spin-polarised, 8 steps) on 16 vCPUs, summing to 5.6 min.", "r²SCAN+rVV10 single point with band energies, 3 runs (28 atoms, 60 k-points, spin-polarised): from 37 s (bands at 25 k-points) to 67 s (bands at 90 k-points) on 16 vCPUs, summing to 2.5 min.", "Together these used 2.6 vCPU-hours."]}}